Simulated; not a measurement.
{"formula": "Ca3AsN", "space_group": "Pnma", "property": "large polarons", "method": {"name": "r²SCAN, by Fröhlich's model and Feynman's solution of it, from the band masses, the Born charges and the vibrations at Γ", "program": "dft", "known_error": "In our tests on six simple semiconductors and halides, the electrons' coupling lay within 20% of the value that follows from measurements in five (listed by Devreese, arXiv:cond-mat/0004497) and was half of it in CuCl (whose measured phonon we took from memory), and holes, edges of d or f bands and compounds of Pb, Bi or Po weren't tested."}, "notes": ["Spin–orbit coupling is left out. Where an edge is made of the levels of As, other than s levels, it can change that carrier's mass severalfold, and the other values change with the mass.", "Masses are in electron masses, at the polar phonons' energy from each band edge, and α is the Fröhlich coupling. The model leaves out short-range forces, which can trap a carrier whatever its α.", "The remaining notes are on the crystal's structure and ground state.", "The gap in r²SCAN is typically 20 to 30% too narrow, by our tests."], "caution": "Some of these results are doubtful; see the notes after them.", "structure": {"cell": {"a": 6.699, "b": 9.502, "c": 6.701}, "sites": [["Ca", "4c", 0.0062, 0.25, 0.0396], ["Ca", "8d", 0.2186, 0.0204, 0.7186], ["As", "4c", 0.4834, 0.25, -0.0019], ["N", "4a", 0, 0, 0]], "relaxed_in": "r²SCAN", "starting_structure": "a measured one from the Crystallography Open Database"}, "values": {"electron_frohlich_coupling": 1.21, "electron_polaron_binding_meV": 48, "electron_polaron_mass_m_e": 0.55, "hole_frohlich_coupling": 1.21, "hole_polaron_binding_meV": 48, "hole_polaron_mass_m_e": 0.6, "mean_longitudinal_polar_phonon_meV": 39}, "ground_state": {"method": "r²SCAN", "program": "dft", "energy_above_hull_meV_per_atom": 0, "magnetic_order": "none"}, "notes_on_the_results": {"notes": ["ε∞ is 7.37 and ε₀ is 24.6, and 1/ε∞ − 1/ε₀, as a mean over directions, is 0.0950. The longitudinal polar modes that screen most lie between 19 and 59 meV. One mean stands for them only roughly.", "Electrons, at Γ: the conductivity mass is 0.43, and α uses ⟨√m⟩² = 0.43, over 2 bands. Summed over the polar modes, α is 1.21, and with a mean phonon of 39 meV the length √(ħ/2mω) is 15.2 Å. The polaron is bound by 47.6 meV, and its mass is 0.55. By direction and band, the masses run from about 0.27 to 0.86 or more, so one mass stands for them only roughly.", "Holes, at Γ: the conductivity mass is 0.48, and α uses ⟨√m⟩² = 0.43, over 2 bands. Summed over the polar modes, α is 1.21, and with a mean phonon of 39 meV the length √(ħ/2mω) is 15.1 Å. The polaron is bound by 47.8 meV, and its mass is 0.60. By direction and band, the masses run from about 0.21 to 0.65 or more, so one mass stands for them only roughly.", "Each band within 0.12 eV of an edge is calculated out to 0.4 Å⁻¹ from it, and interpolated smoothly between the calculated directions. The conductivity mass is from the carriers' mean squared speed in those bands, by Boltzmann's weights. Their kT is set to two fifths of the phonons' energy, so that a parabolic band's current would be carried at that energy.", "For the coupling and the range of masses, a band is taken as a parabola in each direction, which understates α and the polaron's mass where it flattens further out. Where it doesn't reach the phonons' energy, the parabola is fitted where it comes nearest to that, and is rough. In the coupling, a split-off band counts by its Boltzmann factor at 300 K, or is left out if it's over 0.04 eV away and flat in some direction. A polaron's mass is the conductivity mass times the factor that Feynman's whole solution gives for the ellipsoid that best fits its band.", "With so narrow a calculated gap, ε∞ and a light band's mass can be far off, and the polarons' values with them."]}, "run_times": {"this_property": ["r²SCAN DFPT Γ-point phonons, permittivity and Born charges with their ground state (20 atoms, 72 k-points, further k-points of its own for the field's response): 3.4 min on 16 vCPUs (AMD EPYC).", "r²SCAN single point with band energies (20 atoms, 24 k-points, bands at 56 k-points): 16 s on 16 vCPUs (AMD EPYC).", "Together these used 59 vCPU-minutes."]}}